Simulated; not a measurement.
{"formula": "Sr2AlSbTe5", "space_group": "Cmc2_1", "property": "Mössbauer parameters", "of": {"nucleus": "121Sb"}, "method": {"name": "r²SCAN+rVV10", "program": "dft", "known_error": "In our tests its isomer shifts missed 16 measured ones by 0.5 mm/s on average, and its quadrupole couplings missed 83 measured ones of various elements, three of them Sb's, by 10% in the median."}, "notes": ["The parameters are for atoms at rest. Velocities are for the γ ray of 37.13 keV. The coupling is eQVzz, for the ground level's tabulated quadrupole moment Q of −543 mb (Stone, IAEA, INDC(NDS)-0833, 2021).", "The isomer shift is against InSb, from the density at the nucleus by a straight line that is fitted to the measured shifts of 16 sites. In our tests that line put InSb itself at +0.47 mm/s, and not at zero. How well it ranks similar crystals hasn't been tested.", "Spin–orbit coupling is left out, which can move the gradients at and beside Sb and Te. In our tests it moved some heavy elements' by next to nothing, and Bi's in Bi₂Se₃ by over half.", "The remaining notes are on the crystal's structure and ground state.", "The gap in r²SCAN+rVV10 is typically 20 to 30% too narrow, by our tests."], "structure": {"cell": {"a": 4.372, "b": 19.714, "c": 13.8}, "sites": [["Sr", "4a", 0, 0.1125, 0], ["Sr", "4a", 0, 0.1264, 0.3609], ["Al", "4a", 0, 0.4395, 0.2542], ["Sb", "4a", 0, 0.2086, 0.656], ["Te", "4a", 0, 0.0403, 0.646], ["Te", "4a", 0, 0.2843, 0.0069], ["Te", "4a", 0, 0.3129, 0.3184], ["Te", "4a", 0, 0.3545, 0.6786], ["Te", "4a", 0, 0.4952, 0.9157]], "relaxed_in": "r²SCAN+rVV10", "starting_structure": "a calculated one from the Alexandria database"}, "values": {"sites": {"Sb": {"isomer_shift_mm_per_s": -6.7, "quadrupole_coupling_mm_per_s": 2.85, "Vzz_1e21_V_per_m2": -6.51, "asymmetry": 0.15, "Vzz_axis": "along b (towards a neighbouring Te)"}}}, "ground_state": {"method": "r²SCAN+rVV10", "program": "dft", "energy_above_hull_meV_per_atom": 20, "magnetic_order": "none"}, "notes_on_the_results": {"notes": ["By Löwdin's projections, Sb's valence shell holds 1.93 s and 2.63 p electrons, of which the p orbital along the axis of Vzz holds 0.90 electrons, and the two across it 0.87 each on average. These counts move charge from anions to cations, so they compare only between sites with like neighbours, and to about 0.03 electron. In our tests an imbalance of under 0.2 electron followed the gradient poorly. In a few test crystals an s electron was worth about −19 mm/s of shift, and a p electron +1."]}, "run_times": {"this_property": ["r²SCAN+rVV10 single point with electric field gradients (18 atoms, 80 k-points): 27 s on 16 vCPUs (AMD EPYC).", "r²SCAN+rVV10 single point (18 atoms, 80 k-points): 38 s on 16 vCPUs (AMD EPYC).", "Together these used 17 vCPU-minutes."]}}